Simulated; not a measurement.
{"formula": "La8Bi3SbTe4", "space_group": "R-3m", "property": "Mössbauer parameters", "of": {"nucleus": "121Sb"}, "method": {"name": "r²SCAN+rVV10", "program": "dft", "known_error": "In our tests its isomer shifts missed 16 measured ones by 0.5 mm/s on average, and its quadrupole couplings missed 83 measured ones of various elements, three of them Sb's, by 10% in the median."}, "notes": ["The parameters are for atoms at rest. Velocities are for the γ ray of 37.13 keV. The coupling is eQVzz, for the ground level's tabulated quadrupole moment Q of −543 mb (Stone, IAEA, INDC(NDS)-0833, 2021).", "The isomer shift is against InSb, from the density at the nucleus by a straight line that is fitted to the measured shifts of 16 sites. In our tests that line put InSb itself at +0.47 mm/s, and not at zero. How well it ranks similar crystals hasn't been tested.", "Spin–orbit coupling is left out, which can move the gradients at and beside Bi, Sb and Te. In our tests it moved some heavy elements' by next to nothing, and Bi's in Bi₂Se₃ by over half."], "values": {"sites": {"Sb": {"isomer_shift_mm_per_s": 1.22, "quadrupole_coupling_mm_per_s": -0.63, "Vzz_1e21_V_per_m2": 1.44, "asymmetry": 0, "Vzz_axis": "along c"}}}, "structure": {"cell": {"a": 9.26, "c": 22.544}, "sites": [["La", "6c", 0, 0, 0.2494], ["La", "18h", 0.165, 0.835, 0.582], ["Bi", "9d", 0.5, 0, 0.5], ["Sb", "3b", 0, 0, 0.5], ["Te", "3a", 0, 0, 0], ["Te", "9e", 0.5, 0, 0]], "relaxed_in": "r²SCAN+rVV10", "starting_structure": "a calculated one from the Alexandria database"}, "ground_state": {"method": "r²SCAN+rVV10", "program": "dft", "energy_above_hull_meV_per_atom": 3, "magnetic_order": "none"}, "notes_on_the_results": {"notes": ["By Löwdin's projections, Sb's valence shell holds 1.53 s and 3.89 p electrons, of which the p orbital along the axis of Vzz holds 1.30 electrons, and the two across it 1.30 each on average. These counts move charge from anions to cations, so they compare only between sites with like neighbours, and to about 0.03 electron. In our tests an imbalance of under 0.2 electron followed the gradient poorly. In a few test crystals an s electron was worth about −19 mm/s of shift, and a p electron +1."]}, "run_times": {"this_property": ["r²SCAN+rVV10 single point with electric field gradients, 2 runs (16 atoms): 18 s (196 k-points) and 29 s (7×7×7 k-mesh) on 16 vCPUs (AMD EPYC).", "r²SCAN+rVV10 single point (16 atoms, 432 k-points): 53 s on 16 vCPUs (AMD EPYC).", "Together these used 27 vCPU-minutes."]}}